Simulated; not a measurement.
{"material": "Pnma NiSi(111) on P4/mmm TiAl(101)", "family": "joints between two conductors", "design": {"substrate": "TiAl", "film": "NiSi", "fit": 1}, "method": "One abrupt interface between two stoichiometric slabs in vacuum, at 0 K, with the film strained to the substrate. Indices are on the axes of each space group's standard setting. Each crystal was relaxed beforehand in r²SCAN+rVV10 in VASP. The learned potential PET-MAD ranked its faces and endings, and with D3 chose the arrangement, and but for magnetic metals and some other magnets set the film's thinning and inner displacements and each slab's far face, which DFT holds as they are. r²SCAN+rVV10 in our DFT code (PAW, 480 eV, dipole correction) relaxed up to 6 Å on each side of the interface, and the same atoms of each slab alone, for up to three pairs of endings. The values are those of the pair with the highest work of separation less the cost of its two cuts, which is the potential's less what the bare slabs gain in DFT.", "check_against_measurements": {"summary": "The works were compared with published values for 30 pairs. The 6 pairs of solid elements, whose values rest on estimated surface energies, were 0.27 J/m² off (root mean square), but the 24 of a metal on a carbide, nitride or boride, mostly measured as liquid drops and then raised by 28% (the median by which the solid metals' calculated surface energies exceed their liquids' measured surface tensions), were 1.3 J/m² too high on average, and their differences hardly beat predicting none (1.15 against 1.26 J/m²). The work functions of 41 faces, nearly all of elements, were 0.31 eV off, and 0.11 eV too low on average. Works between other compounds, and the distance, are unchecked. About a fifth of the library was added after this comparison: most of its magnets, ordered alloys and semimetals, every crystal of over 24 atoms, and those with Pr, Nd or a noble gas.", "properties": {"work of separation": {"bar": "missed, with an error in a change of 1.18 J/m², against a bar of 0.45 and 1.44 for predicting no change", "least_change_taken_as_resolved": "1.45 J/m²"}, "contact potential": {"bar": "missed, with an error in a change of 0.41 eV, against a bar of 0.30 and 0.82 for predicting no change", "least_change_taken_as_resolved": "0.45 eV"}}}, "warnings": ["Nothing tests how far the two crystals would react in time, or whether this interface could be grown. Other faces, endings or oxygen contents can give very different values."], "substrate": {"formula": "TiAl", "space_group": "P4/mmm", "lattice_lengths_A": [2.806, 2.806, 4.061], "face": "(101)", "cells_in_the_ending": 1, "outer_planes_before_relaxing": "TiAl, TiAl at 2.3 Å", "on_the_relaxed_bare_face": "each element's outermost atom lies at a depth of 0.0 Å for Al and 0.1 Å for Ti", "bare_work_function_eV": 4.41}, "film": {"formula": "NiSi", "space_group": "Pnma", "lattice_lengths_A": [5.109, 3.329, 5.567], "face": "(111)", "cells_in_the_ending": 1, "outer_planes_before_relaxing": "Ni₂, NiSi at 1.1 Å, NiSi₂ at 1.4 Å, Si at 1.8 Å", "on_the_relaxed_bare_face": "each element's outermost atom lies at a depth of 0.0 Å for Ni and 0.7 Å for Si", "note": "The lattice lengths are the unstrained crystal's, and the bare levels the strained film's.", "bare_work_function_eV": 4.51}, "fit": "4 cells of NiSi(111) on 11 of TiAl(101), with [1-10] along [1-4-1], in 152.4 Å² and 270 atoms; the film is strained by +0.7% and −0.3% in the plane and +0.1% along its normal", "values": {"work_of_separation_J_per_m2": 3.55, "shortest_distance_across_A": 2.19, "contact_potential_eV": 0.11}, "standard_errors": {"work_of_separation_J_per_m2": 0.06, "contact_potential_eV": 0.16, "shortest_distance_across_A": 0.1}, "definitions": {"work_of_separation_J_per_m2": "The energy to part the interface into two relaxed slabs, with the film still strained.", "shortest_distance_across_A": "The shortest distance between an atom of the substrate and one of the film.", "contact_potential_eV": "The film's work function less the substrate's, on the bare faces that join.", "standard_errors": "Rough allowances for tied endings, a field in a slab, charge in r²SCAN's bands or a semimetal's gap on the k-mesh. They aren't statistical, and leave out the method's own error."}, "search": ["the learned potential PET-MAD, with D3's dispersion, relaxed 48 placings of 3 pairs of endings, and has a work of separation of 3.74 J/m² for this one", "TiAl ends, before relaxing and in one cell of its face, in TiAl, TiAl at 2.3 Å", "NiSi ends, before relaxing and in one cell of its face, in Ni₂, NiSi at 1.1 Å, NiSi₂ at 1.4 Å, Si at 1.8 Å", "TiAl's (101) is (111) on the fcc-like axes that are often used for it"], "other_endings": ["in the same DFT with NiSi ending in Ni, NiSi at 0.8 Å, NiSi₂ at 1.2 Å, Si at 1.5 Å (the cut goes through a plane of Ni₂, and leaves it partly filled, with Ni), which ranks 0.01 J/m² behind: contact potential +0.37 eV and work of separation 3.44 J/m², with a bare work function of 4.78 eV for NiSi and Ni–Al nearest across (its joined cell's furthest atom, of Ni, moved 0.58 Å)", "in the same DFT with NiSi ending in NiSi, NiSi₂ at 0.4 Å, Si at 0.8 Å, Ni₂ at 1.6 Å, which ranks 0.03 J/m² behind: contact potential +0.43 eV and work of separation 3.52 J/m², with a bare work function of 4.84 eV for NiSi and Si–Al nearest across (its joined cell's furthest atom, of Si, moved 0.46 Å)", "another pair of endings ties with the first, in this ranking or in the potential's alone, so its values could have come first"], "bonding": "shortest distance across 2.19 Å (Ni–Al, the film's atom first); contacts within 1.17 times their covalent radii and 0.7 Å of both atoms' shortest: Ni–Al 8.5 per nm² at 2.19–2.81 Å, Ni–Ti 13.8 per nm² at 2.20–3.11 Å, Si–Ti 9.2 per nm² at 2.55–3.12 Å, Si–Al 2.0 per nm² at 2.57–2.67 Å", "structure": {"cell_A": [[-11.225, -4.936, 0.0], [8.419, -9.873, 0.0], [0.0, 0.0, 35.84]], "symbols": "Ti Al Ti Al Ti Al Ti Al Ti Al Ti Al Ti Al Ti Al Ti Al Ti Al Ti Al Ti Al Ti Al Ti Al Ti Al Ti Al Ti Al Ti Al Ti Al Ti Al Ti Al Ti Al Ti Al Ti Al Ti Al Ti Al Ti Al Ti Al Ti Al Ti Al Ti Al Ti Al Ti Al Ti Al Ti Al Ti Al Ti Al Ti Al Ti Al Ti Al Ti Al Ti Al Ti Al Ti Al Ti Al Ti Al Ti Al Ti Al Ti Al Ti Al Ti Al Ti Al Ti Al Ti Al Ti Al Si Ni Si Si Ni Si Ni Ni Si Ni Si Si Ni Si Ni Ni Si Ni Si Si Ni Si Ni Ni Si Ni Si Si Ni Si Ni Ni Si Ni Si Si Ni Si Ni Ni Si Ni Si Si Ni Si Ni Ni Si Ni Si Si Ni Si Ni Ni Si Ni Si Si Ni Si Ni Ni Si Ni Si Si Ni Si Ni Ni Si Ni Si Si Ni Si Ni Ni Si Ni Si Si Ni Si Ni Ni Si Ni Si Si Ni Si Ni Ni Si Ni Si Si Ni Si Ni Ni Si Ni Si Si Ni Si Ni Ni Si Ni Si Si Ni Si Ni Ni Si Ni Si Si Ni Si Ni Ni Si Ni Si Si Ni Si Ni Ni Si Ni Si Si Ni Si Ni Ni Si Ni Si Si Ni Si Ni Ni Si Ni Si Si Ni Si Ni Ni", "substrate_atoms": 110, "positions_from_the_learned_potential_A": [[-0.0, -11.3, 6.98], [-7.02, -3.88, 6.85], [-8.42, -4.78, 9.26], [1.4, -12.18, 9.23], [-0.0, -13.06, 11.55], [1.4, -10.6, 11.55], [0.05, -11.52, 13.8], [-6.96, -4.08, 13.86], [-8.52, -4.99, 15.92], [1.32, -12.39, 16.37], [-5.61, -6.37, 6.98], [-4.21, -8.82, 6.85], [-5.61, -9.72, 9.26], [-4.21, -7.25, 9.23], [-5.61, -8.13, 11.55], [-4.21, -5.66, 11.55], [-5.64, -6.51, 13.91], [-4.28, -8.97, 13.86], [-5.7, -9.67, 16.36], [-4.06, -7.35, 16.18], [2.8, -11.3, 6.98], [-4.21, -3.88, 6.85], [-5.61, -4.78, 9.26], [-4.21, -2.31, 9.23], [-5.61, -3.19, 11.55], [4.21, -10.6, 11.55], [2.84, -11.5, 13.95], [-4.17, -4.05, 13.92], [-5.47, -4.8, 16.33], [-4.12, -2.34, 16.23], [-2.81, -6.37, 6.98], [-1.4, -8.82, 6.85], [-2.81, -9.72, 9.26], [-1.4, -7.25, 9.23], [-2.81, -8.13, 11.55], [-1.4, -5.66, 11.55], [-2.82, -6.53, 13.89], [-1.4, -9.02, 13.78], [-2.81, -9.85, 15.95], [-1.4, -7.45, 16.11], [-2.81, -1.43, 6.98], [-1.4, -3.88, 6.85], [-2.81, -4.78, 9.26], [-1.4, -2.31, 9.23], [-2.81, -3.19, 11.55], [-1.4, -0.72, 11.55], [-2.79, -1.57, 13.84], [-1.44, -4.07, 13.78], [-2.68, -4.84, 16.28], [-1.27, -2.5, 15.95], [-0.0, -6.37, 6.98], [1.4, -8.82, 6.85], [-0.0, -9.72, 9.26], [1.4, -7.25, 9.23], [0.0, -8.13, 11.55], [1.4, -5.66, 11.55], [-0.01, -6.6, 13.71], [1.39, -9.06, 13.82], [-0.19, -9.99, 16.12], [1.27, -7.48, 15.92], [-0.0, -1.43, 6.98], [1.4, -3.88, 6.85], [-0.0, -4.78, 9.26], [1.4, -2.31, 9.23], [0.0, -3.19, 11.55], [-9.82, -5.66, 11.55], [0.01, -1.6, 13.81], [1.45, -4.09, 13.8], [-0.01, -5.1, 15.8], [1.34, -2.59, 16.15], [-2.81, -11.3, 6.98], [-1.4, -13.76, 6.85], [-2.81, -14.65, 9.26], [-1.4, -12.18, 9.23], [-2.81, -13.06, 11.55], [-1.4, -10.6, 11.55], [-2.84, -11.46, 13.75], [-1.45, -13.99, 13.74], [-2.77, -14.77, 16.21], [-1.38, -12.45, 15.76], [2.8, -6.37, 6.98], [4.21, -8.82, 6.85], [2.81, -9.72, 9.26], [4.21, -7.25, 9.23], [2.81, -8.13, 11.55], [4.21, -5.66, 11.55], [2.81, -6.55, 13.85], [4.19, -9.01, 13.95], [2.45, -9.86, 16.27], [4.18, -7.37, 16.31], [-8.42, -6.37, 6.98], [-7.02, -8.82, 6.85], [2.81, -4.78, 9.26], [-7.01, -7.25, 9.23], [-8.42, -8.13, 11.55], [-7.02, -5.66, 11.55], [-8.44, -6.56, 13.75], [-7.02, -9.02, 13.89], [2.71, -5.0, 16.29], [-7.24, -7.41, 16.03], [-5.61, -11.3, 6.98], [7.01, -8.82, 6.85], [5.61, -9.72, 9.26], [-4.21, -12.18, 9.23], [5.61, -8.13, 11.55], [-4.21, -10.6, 11.55], [-5.63, -11.46, 13.97], [7.01, -8.98, 13.9], [5.77, -9.86, 16.28], [-4.13, -12.24, 16.36], [5.34, -8.66, 28.99], [7.48, -9.42, 28.79], [2.49, -6.65, 28.8], [-4.19, -1.96, 28.79], [4.87, -6.51, 28.54], [1.53, -9.54, 28.4], [3.42, -8.43, 27.67], [5.31, -10.3, 27.35], [7.26, -9.08, 26.61], [-4.58, -2.4, 26.43], [4.69, -7.06, 26.29], [2.03, -7.13, 26.25], [1.45, -9.29, 26.03], [3.64, -9.99, 25.89], [5.58, -8.82, 25.12], [-0.93, -0.82, 24.88], [-4.6, -2.11, 24.16], [1.8, -7.73, 23.95], [-4.38, -12.38, 23.8], [4.18, -7.52, 23.74], [3.61, -9.71, 23.6], [5.81, -10.39, 23.39], [7.74, -9.22, 22.71], [-5.77, -11.08, 22.42], [1.75, -7.43, 21.63], [3.95, -8.15, 21.56], [3.4, -10.34, 21.33], [6.35, -7.93, 21.29], [5.77, -10.1, 21.16], [3.77, -5.81, 20.96], [-4.09, -2.26, 20.17], [2.04, -9.03, 19.89], [3.99, -7.73, 19.39], [6.15, -8.48, 19.01], [5.46, -10.61, 18.91], [2.87, -10.88, 18.84], [3.71, -5.55, 18.68], [-5.39, -11.26, 18.47], [2.3, -7.43, 17.95], [4.03, -9.28, 17.85], [1.14, -3.73, 28.99], [3.27, -4.48, 28.79], [-1.72, -1.71, 28.8], [0.01, -6.9, 28.79], [0.66, -1.58, 28.54], [-2.67, -4.6, 28.4], [-0.79, -3.49, 27.67], [1.1, -5.36, 27.35], [3.05, -4.14, 26.61], [-0.37, -7.33, 26.43], [0.48, -2.12, 26.29], [-2.18, -2.19, 26.25], [-2.76, -4.36, 26.03], [-0.57, -5.05, 25.89], [1.37, -3.89, 25.12], [3.28, -5.75, 24.88], [-0.39, -7.04, 24.16], [-2.41, -2.79, 23.95], [-8.59, -7.44, 23.8], [-0.03, -2.59, 23.74], [-0.59, -4.77, 23.6], [1.6, -5.46, 23.39], [3.53, -4.27, 22.68], [-9.97, -6.15, 22.42], [-2.42, -2.55, 21.66], [-0.24, -3.23, 21.53], [-0.8, -5.43, 21.26], [2.13, -2.99, 21.21], [1.55, -5.16, 21.08], [-0.45, -0.89, 21.0], [0.16, -7.13, 19.98], [-2.17, -4.15, 19.87], [-0.28, -2.7, 19.38], [1.88, -3.42, 18.85], [1.27, -5.59, 18.62], [-1.3, -5.9, 18.53], [-0.66, -0.6, 18.71], [-9.59, -6.06, 18.24], [-2.19, -2.53, 18.0], [-0.27, -4.09, 17.74], [-0.27, -11.13, 28.99], [1.87, -11.89, 28.79], [-3.13, -9.12, 28.8], [-9.81, -4.43, 28.79], [-0.74, -8.98, 28.54], [-4.08, -12.01, 28.4], [-2.19, -10.89, 27.67], [-0.3, -12.77, 27.35], [1.65, -11.55, 26.61], [-10.19, -4.87, 26.43], [-0.92, -9.53, 26.29], [-3.58, -9.6, 26.25], [-4.16, -11.76, 26.03], [-1.97, -12.46, 25.89], [-0.03, -11.29, 25.12], [-6.55, -3.29, 24.88], [-10.22, -4.57, 24.16], [-3.81, -10.2, 23.95], [1.23, -9.91, 23.8], [-1.43, -9.99, 23.74], [-2.0, -12.17, 23.6], [0.19, -12.86, 23.39], [2.12, -11.69, 22.67], [-0.16, -8.62, 22.37], [-3.82, -9.9, 21.65], [-1.61, -10.59, 21.47], [-2.16, -12.81, 21.36], [0.74, -10.39, 21.16], [0.2, -12.58, 21.06], [-1.82, -8.26, 20.84], [-9.69, -4.71, 20.19], [-3.57, -11.56, 20.01], [-1.59, -10.19, 19.24], [0.57, -10.98, 18.73], [-0.22, -13.1, 18.68], [-2.78, -13.37, 18.88], [-1.88, -8.08, 18.48], [0.43, -8.68, 18.21], [-3.6, -10.07, 18.08], [-1.85, -11.77, 17.79], [-4.48, -6.2, 28.99], [-2.34, -6.95, 28.79], [-7.34, -4.18, 28.8], [-5.6, -9.37, 28.79], [-4.95, -4.04, 28.54], [-8.29, -7.07, 28.4], [-6.4, -5.96, 27.67], [-4.51, -7.83, 27.35], [-2.56, -6.61, 26.61], [-5.98, -9.8, 26.43], [-5.13, -4.59, 26.29], [-7.79, -4.66, 26.25], [-8.37, -6.82, 26.03], [-6.18, -7.52, 25.89], [-4.24, -6.35, 25.12], [-2.34, -8.22, 24.88], [-6.01, -9.51, 24.16], [-8.02, -5.26, 23.95], [-2.98, -4.97, 23.8], [-5.64, -5.06, 23.74], [-6.21, -7.24, 23.6], [-4.02, -7.92, 23.39], [-2.07, -6.75, 22.65], [-4.35, -3.69, 22.41], [-8.02, -5.0, 21.67], [-5.84, -5.7, 21.51], [-6.44, -7.87, 21.28], [-3.46, -5.46, 21.19], [-4.05, -7.62, 21.09], [-6.04, -3.41, 20.96], [-5.48, -9.61, 20.14], [-7.84, -6.58, 19.89], [-5.78, -5.35, 19.3], [-3.62, -6.03, 18.79], [-4.31, -8.16, 18.78], [-7.04, -8.36, 18.65], [-6.17, -3.12, 18.69], [-3.99, -3.8, 18.37], [-7.54, -5.03, 17.98], [-5.77, -6.87, 17.67]], "relaxed_positions_A": [[-0.0, -11.3, 6.98], [-7.02, -3.88, 6.85], [-8.42, -4.78, 9.26], [1.4, -12.18, 9.23], [0.0, -13.06, 11.55], [1.4, -10.6, 11.55], [0.07, -11.52, 13.83], [-6.95, -4.08, 13.86], [-8.43, -5.02, 15.94], [1.36, -12.37, 16.38], [-5.61, -6.37, 6.98], [-4.21, -8.82, 6.85], [-5.61, -9.72, 9.26], [-4.21, -7.25, 9.23], [-5.61, -8.13, 11.55], [-4.21, -5.66, 11.55], [-5.63, -6.52, 13.9], [-4.28, -8.99, 13.86], [-5.7, -9.72, 16.37], [-4.11, -7.34, 16.22], [2.8, -11.3, 6.98], [-4.21, -3.88, 6.85], [-5.61, -4.78, 9.26], [-4.21, -2.31, 9.23], [-5.61, -3.19, 11.55], [4.21, -10.6, 11.55], [2.84, -11.52, 13.97], [-4.16, -4.06, 13.93], [-5.5, -4.8, 16.33], [-4.1, -2.35, 16.24], [-2.81, -6.37, 6.98], [-1.4, -8.82, 6.85], [-2.81, -9.72, 9.26], [-1.4, -7.25, 9.23], [-2.81, -8.13, 11.55], [-1.4, -5.66, 11.55], [-2.82, -6.55, 13.93], [-1.4, -9.03, 13.81], [-2.83, -9.84, 15.97], [-1.42, -7.45, 16.15], [-2.81, -1.43, 6.98], [-1.4, -3.88, 6.85], [-2.81, -4.78, 9.26], [-1.4, -2.31, 9.23], [-2.81, -3.19, 11.55], [-1.4, -0.72, 11.55], [-2.78, -1.6, 13.86], [-1.44, -4.08, 13.79], [-2.67, -4.84, 16.33], [-1.24, -2.51, 15.97], [-0.0, -6.37, 6.98], [1.4, -8.82, 6.85], [-0.0, -9.72, 9.26], [1.4, -7.25, 9.23], [0.0, -8.13, 11.55], [1.4, -5.66, 11.55], [-0.03, -6.61, 13.73], [1.4, -9.06, 13.83], [-0.19, -9.98, 16.17], [1.26, -7.47, 15.94], [-0.0, -1.43, 6.98], [1.4, -3.88, 6.85], [-0.0, -4.78, 9.26], [1.4, -2.31, 9.23], [0.0, -3.19, 11.55], [-9.82, -5.66, 11.55], [0.03, -1.62, 13.84], [1.46, -4.09, 13.81], [0.02, -5.07, 15.83], [1.38, -2.59, 16.16], [-2.81, -11.3, 6.98], [-1.4, -13.76, 6.85], [-2.81, -14.65, 9.26], [-1.4, -12.18, 9.23], [-2.81, -13.06, 11.55], [-1.4, -10.6, 11.55], [-2.82, -11.49, 13.77], [-1.43, -13.98, 13.77], [-2.71, -14.77, 16.25], [-1.34, -12.46, 15.8], [2.8, -6.37, 6.98], [4.21, -8.82, 6.85], [2.81, -9.72, 9.26], [4.21, -7.25, 9.23], [2.81, -8.13, 11.55], [4.21, -5.66, 11.55], [2.81, -6.58, 13.88], [4.22, -9.02, 13.96], [2.52, -9.83, 16.23], [4.19, -7.39, 16.3], [-8.42, -6.37, 6.98], [-7.02, -8.82, 6.85], [2.81, -4.78, 9.26], [-7.01, -7.25, 9.23], [-8.42, -8.13, 11.55], [-7.02, -5.66, 11.55], [-8.43, -6.56, 13.75], [-7.02, -9.03, 13.89], [2.73, -5.01, 16.34], [-7.19, -7.43, 16.0], [-5.61, -11.3, 6.98], [7.01, -8.82, 6.85], [5.61, -9.72, 9.26], [-4.21, -12.18, 9.23], [5.61, -8.13, 11.55], [-4.21, -10.6, 11.55], [-5.62, -11.48, 13.99], [7.02, -8.99, 13.94], [5.81, -9.91, 16.37], [-4.12, -12.26, 16.35], [5.33, -8.66, 29.03], [7.46, -9.42, 28.84], [2.47, -6.65, 28.85], [-4.21, -1.96, 28.84], [4.85, -6.51, 28.58], [1.52, -9.54, 28.44], [3.4, -8.43, 27.72], [5.3, -10.3, 27.4], [7.24, -9.08, 26.65], [-4.6, -2.4, 26.48], [4.67, -7.06, 26.34], [2.01, -7.13, 26.3], [1.43, -9.29, 26.08], [3.62, -9.99, 25.94], [5.56, -8.82, 25.17], [-0.95, -0.82, 24.93], [-4.62, -2.11, 24.2], [1.78, -7.73, 23.99], [-4.4, -12.38, 23.85], [4.16, -7.52, 23.79], [3.6, -9.71, 23.64], [5.79, -10.39, 23.43], [7.74, -9.21, 22.74], [-5.79, -11.08, 22.47], [1.74, -7.42, 21.67], [3.94, -8.13, 21.6], [3.38, -10.32, 21.36], [6.35, -7.91, 21.32], [5.76, -10.08, 21.2], [3.76, -5.79, 20.99], [-4.12, -2.25, 20.22], [2.04, -9.01, 19.94], [3.99, -7.72, 19.41], [6.14, -8.48, 19.04], [5.46, -10.62, 18.95], [2.85, -10.85, 18.86], [3.74, -5.56, 18.71], [-5.36, -11.25, 18.49], [2.33, -7.42, 17.95], [4.04, -9.28, 17.88], [1.12, -3.73, 29.03], [3.25, -4.48, 28.84], [-1.74, -1.71, 28.85], [-0.0, -6.9, 28.84], [0.64, -1.58, 28.58], [-2.69, -4.6, 28.44], [-0.81, -3.49, 27.72], [1.09, -5.36, 27.4], [3.03, -4.14, 26.65], [-0.39, -7.33, 26.48], [0.46, -2.12, 26.34], [-2.2, -2.19, 26.3], [-2.78, -4.36, 26.08], [-0.59, -5.05, 25.94], [1.36, -3.89, 25.17], [3.26, -5.75, 24.93], [-0.41, -7.04, 24.2], [-2.43, -2.79, 23.99], [-8.61, -7.44, 23.85], [-0.05, -2.59, 23.79], [-0.61, -4.77, 23.64], [1.58, -5.46, 23.43], [3.51, -4.27, 22.72], [-9.97, -6.15, 22.45], [-2.44, -2.53, 21.7], [-0.26, -3.22, 21.58], [-0.82, -5.41, 21.29], [2.12, -2.99, 21.24], [1.53, -5.16, 21.13], [-0.45, -0.87, 21.02], [0.14, -7.12, 20.05], [-2.21, -4.13, 19.91], [-0.31, -2.7, 19.4], [1.85, -3.45, 18.89], [1.26, -5.61, 18.65], [-1.33, -5.9, 18.62], [-0.64, -0.6, 18.71], [-9.59, -6.11, 18.28], [-2.2, -2.53, 18.0], [-0.31, -4.13, 17.78], [-0.29, -11.13, 29.03], [1.85, -11.89, 28.84], [-3.14, -9.12, 28.85], [-9.82, -4.43, 28.84], [-0.76, -8.98, 28.58], [-4.1, -12.01, 28.44], [-2.21, -10.89, 27.72], [-0.32, -12.77, 27.4], [1.63, -11.55, 26.65], [-10.21, -4.87, 26.48], [-0.94, -9.53, 26.34], [-3.6, -9.6, 26.3], [-4.18, -11.76, 26.08], [-1.99, -12.46, 25.94], [-0.05, -11.29, 25.17], [-6.56, -3.29, 24.93], [-10.23, -4.57, 24.2], [-3.83, -10.2, 23.99], [1.21, -9.91, 23.85], [-1.45, -9.99, 23.79], [-2.02, -12.17, 23.64], [0.18, -12.86, 23.43], [2.11, -11.68, 22.71], [-0.17, -8.61, 22.42], [-3.83, -9.91, 21.69], [-1.63, -10.59, 21.51], [-2.18, -12.8, 21.37], [0.73, -10.38, 21.2], [0.17, -12.56, 21.12], [-1.83, -8.27, 20.89], [-9.69, -4.69, 20.19], [-3.57, -11.54, 20.01], [-1.6, -10.16, 19.25], [0.55, -10.94, 18.75], [-0.25, -13.05, 18.69], [-2.79, -13.36, 18.87], [-1.91, -8.05, 18.53], [0.44, -8.65, 18.25], [-3.6, -10.0, 18.1], [-1.89, -11.73, 17.8], [-4.49, -6.2, 29.03], [-2.36, -6.95, 28.84], [-7.35, -4.18, 28.85], [-5.62, -9.37, 28.84], [-4.97, -4.04, 28.58], [-8.3, -7.07, 28.44], [-6.42, -5.96, 27.72], [-4.53, -7.83, 27.4], [-2.58, -6.61, 26.65], [-6.0, -9.8, 26.48], [-5.15, -4.59, 26.34], [-7.81, -4.66, 26.3], [-8.39, -6.82, 26.08], [-6.2, -7.52, 25.94], [-4.26, -6.35, 25.17], [-2.35, -8.22, 24.93], [-6.02, -9.51, 24.2], [-8.04, -5.26, 23.99], [-3.0, -4.97, 23.85], [-5.66, -5.06, 23.79], [-6.22, -7.24, 23.64], [-4.03, -7.93, 23.43], [-2.09, -6.75, 22.69], [-4.38, -3.68, 22.45], [-8.04, -4.99, 21.69], [-5.86, -5.69, 21.56], [-6.46, -7.87, 21.32], [-3.48, -5.45, 21.24], [-4.06, -7.62, 21.13], [-6.07, -3.39, 20.99], [-5.49, -9.61, 20.18], [-7.84, -6.59, 19.92], [-5.81, -5.3, 19.34], [-3.66, -6.0, 18.83], [-4.37, -8.13, 18.81], [-7.07, -8.37, 18.63], [-6.17, -3.1, 18.71], [-4.01, -3.79, 18.38], [-7.61, -4.98, 18.05], [-5.83, -6.83, 17.73]], "largest_force_eV_per_A": 0.027}, "run_times": ["structure search with the learned potential PET-MAD and D3 (270 atoms): 428 s on 16 vCPUs (Intel Xeon).", "r²SCAN+rVV10 relaxation of a slab in our DFT code, 7 runs (110 to 270 atoms): 106 to 1,048 s each on 16 vCPUs (AMD EPYC).", "r²SCAN+rVV10 single point of a slab in our DFT code, 3 runs (270 atoms): 388 to 683 s each on 60 vCPUs (AMD EPYC, Intel Xeon).", "r²SCAN+rVV10 single point of a slab in our DFT code, 4 runs (110 to 160 atoms): 163 to 357 s each on 16 vCPUs (AMD EPYC)."]}